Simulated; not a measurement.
{"formula": "SrPt2CuGa4", "space_group": "R-3m", "property": "relaxed structure and formation energy", "method": {"name": "r²SCAN", "program": "our DFT code", "known_error": "On alloys and other crystals with few anions or none in our tests, it missed measured formation enthalpies by 0.05 eV per atom and volumes by 1.5% on average. Its competing phases and elements may have used any of our builds. Put on one zero, their energies agreed within 0.13 meV per atom in nine of ten, but about one magnetic run in fifty ended in another state."}, "notes": ["A learned potential took the relaxation's first steps, and DFT finished it. No distortion of lower symmetry was looked for, except any that an order of spins or orbitals brings, so the crystal may be unstable against one.", "The values with spin–orbit coupling rest on a further run, with no atom moved. All the others leave it out. In our tests on six compounds, our DFT code and VASP differed by 0.01 eV per atom on average in the coupling's effect on the formation energy.", "The hull is built from a list of measured and predicted phases of these elements, in the same method. Most of those were relaxed by a learned potential and then loosely by DFT, which in a few left the potential's cell as it was.", "In our tests the cohesive energies of 22 transition metals missed by 0.4 eV per atom on average, and a compound carries its elements' errors in proportion.", "The states at the Fermi level are averaged over about 0.1 eV.", "A label such as Ga1 counts that element's sites, in the structure's order.", "The formation energy is relative to fcc Sr (ferromagnetic in r²SCAN, unlike the real metal; the moments lower that metal by about 8 meV per Sr atom), fcc Pt, fcc Cu and α-Ga.", "Our list of phases has no other structure of this formula, so none was compared."], "structure": {"cell": {"a": 4.267, "c": 27.747}, "sites": [["Sr", "3a", 0, 0, 0], ["Pt", "6c", 0, 0, 0.2293], ["Cu", "3b", 0, 0, 0.5], ["Ga", "6c", 0, 0, 0.1331], ["Ga", "6c", 0, 0, 0.4071]], "relaxed_in": "r²SCAN", "before_relaxation": {"source": "a calculated one from the Alexandria database", "space_group": "R-3m", "cell": {"a": 4.318, "c": 27.834}, "sites": [["Sr", "3a", 0, 0, 0], ["Pt", "6c", 0, 0, 0.231], ["Cu", "3b", 0, 0, 0.5], ["Ga", "6c", 0, 0, 0.1333], ["Ga", "6c", 0, 0, 0.406]]}}, "values": {"formation_energy_eV_per_atom": -0.569, "energy_above_hull_meV_per_atom": 116, "cohesive_energy_eV_per_atom": 4.12, "band_gap_eV": 0.0, "states_at_fermi_level_per_eV_per_atom": 0.36, "unenhanced_sommerfeld_coefficient_mJ_per_K2_per_mol_of_atoms": 0.85, "density_g_per_cm3": 9.34, "volume_Å3_per_atom": 18.23, "magnetic_order": "none", "formation_energy_with_spin_orbit_eV_per_atom": -0.555, "band_gap_with_spin_orbit_eV": 0.0, "states_at_fermi_level_with_spin_orbit_per_eV_per_atom": 0.37, "dimensions_of_bonding": 3, "is_polar": false, "nearest_neighbours_Å": {"Cu–Ga": 2.58, "Pt–Ga": 2.59, "Sr–Ga": 3.2}, "neighbours": {"Sr": "6 Ga at 3.20 Å [octahedron, angles 84 to 96°]", "Pt": "7 Ga (3 at 2.59, 3 at 2.60 and 1 at 2.67 Å) and 3 Cu at 3.01 Å", "Cu": "8 Ga (2 at 2.58 and 6 at 2.63 Å) and 6 Pt at 3.01 Å", "Ga1": "4 Pt (3 at 2.59 and 1 at 2.67 Å), 3 Cu at 2.63 Å and 3 Ga at 2.96 Å", "Ga2": "1 Cu at 2.58 Å, 3 Pt at 2.60 Å, 3 Ga at 2.96 Å and 3 Sr at 3.20 Å"}, "shortest_distances_of_other_pairs_Å": {"Sr–Pt": 3.8}, "lowest_mixture_of_other_formulas": [{"formula": "SrPt3Ga5", "space_group": "Pnma", "share_of_atoms": 0.469, "formation_energy_eV_per_atom": -0.788, "structure_is_by_analogy": true}, {"formula": "Sr2Pt3Ga5", "space_group": "Ibam", "share_of_atoms": 0.208, "formation_energy_eV_per_atom": -0.857, "structure_is_from": "Alexandria"}, {"formula": "Cu3Ga", "space_group": "P6_3/mmc", "share_of_atoms": 0.167, "formation_energy_eV_per_atom": -0.105, "structure_is_from": "the Materials Project"}, {"formula": "SrPtGa3", "space_group": "Cmcm", "share_of_atoms": 0.156, "formation_energy_eV_per_atom": -0.761, "structure_is_by_analogy": true}], "energy_above_that_mixture_meV_per_atom": 116}, "notes_on_the_results": {"notes": ["No lower state came from starting with parallel spins."]}, "run_times": {"relaxation_and_ground_state": ["The learned potential PET-MAD, first guess at the structure, which DFT may not use (8 atoms): 20 s on 4 vCPUs (AMD EPYC).", "Our DFT code, r²SCAN single point, 5 runs (8 atoms): from 10 s (256 k-points, light settings) to 24 s (722 k-points) on 4 vCPUs (Intel Xeon), summing to 81 s.", "Our DFT code, r²SCAN relaxation (8 atoms, 338 k-points, 6 steps): 8 s on 16 vCPUs (Intel Xeon).", "Our DFT code, r²SCAN single point with band energies (8 atoms, 392 k-points, bands at 156 k-points): 14 s on 16 vCPUs (Intel Xeon).", "Our DFT code, r²SCAN single point with density of states (8 atoms, 196 k-points, 1,568-point k-mesh for the density of states): 24 s on 4 vCPUs (Intel Xeon).", "Our DFT code, r²SCAN+SOC single point with density of states (8 atoms, 196 k-points, 1,568-point k-mesh for the density of states): 23 s on 16 vCPUs (Intel Xeon).", "Together these used 20 vCPU-minutes."]}}